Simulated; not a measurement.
{"title": "Selective deposition: the packing of a layer of SiMe₃(NHSiMe₃) [hexamethyldisilazane] on bare Mo(110)", "series": [{"series": "Selective deposition: a layer of SiMe₃(NHSiMe₃) [hexamethyldisilazane] on each surface", "what_changes": "the surface"}, {"series": "Selective deposition: a layer of each inhibitor on bare Mo(110)", "what_changes": "the inhibitor"}], "layer": "a layer of SiC₃H₁₀N and SiC₃H₉ from SiMe₃(NHSiMe₃), held by N–Mo bonds", "equation": "SiMe₃(NHSiMe₃) → SiC₃H₁₀N* + SiC₃H₉*", "notation": "A star marks what is bound to the surface. The bonds to the face that are named or listed are only those of each molecule's largest fragment.", "method": {"slab": "The slab was cut from the bulk crystal, with 4 atomic layers. The lowest 2 are held at the bulk's places. Its pattern was then repeated in a wider cell. For this record DFT relaxed all but the 44 held atoms of the slab's 88 (Mo₈₈), in a periodic cell of 12.96 by 13.34 Å at 117° (1.54 nm²) that is 25 Å high.", "dft": "Plane-wave PAW DFT, with a cutoff of 510 eV (around which the plane waves fade out), a 2×2 mesh of k-points shifted from Γ by 0.5 and 0.5 of a step, Gaussian smearing of 0.2 eV and a dipole correction. Each gas is one molecule in a box, at the same cutoff. Structures were converged on r²SCAN+rVV10's own forces, nearly always to 0.04 eV/Å, and to 0.1 unless a doubt says otherwise, by our optimiser, in which a learned potential only chooses the next point. Each energy is then a single point with a search for lower electronic states, magnetic ones included. The values in optB88-vdW, rev-vdW-DF2 and RPBE are such single points on r²SCAN+rVV10's structures, and not those methods' own minima or saddles. RPBE has no dispersion term, so can put a state that dispersion binds, as it does a large adsorbed molecule, far too high.", "form": "Its form is the product of a first reaction on the clean face: scission of its Si–NHSiMe₃ bond. Our rule on r²SCAN+rVV10's rates picked it as the likeliest to last, of the forms that were calculated.", "search": "Molecules were added one at a time, from 309 starts in all, which the potential PET-MAD (PET-MAD-S 1.6, learned from r²SCAN without spin), with D3(BJ) added, relaxed and ranked. The molecules could change their sites, and evenly spaced starts were tried too. The best were also annealed from 450 K with a second learned potential. At each listed coverage DFT took a few steps from the best few of each search, and relaxed the lowest. A lower packing may exist."}, "known_errors": ["This method's transition states missed our check against measurements: r²SCAN+rVV10 put 18 of 19, mostly of small molecules on silicon and metals, lower against the gas than experiments do, and was off by 0.38 eV on average (76% of their mean size, or 3.7 decades in a rate at 250 °C), and rev-vdW-DF2 by 0.30 eV (59%). A second check judged r²SCAN+rVV10's mean errors by pass marks that we fixed beforehand. Its measurements are mostly of small molecules, and its desorptions mostly of weakly bound ones, near 200 K. The 55 free-energy barriers to desorption from metals were 22% off, mostly too high, which passes, but is no better than guessing one value for all (rev-vdW-DF2 was 30% off, mostly too low, and misses). Without Au and Ag r²SCAN+rVV10's error is 32%, which would miss. The 31 on bare oxides and graphite were 18% off, which passes (rev-vdW-DF2 was 29% off, and misses). The 20 prefactors of desorption were 1.5 decades off, mostly too high, which only just passes, but is no better than guessing one value for all. The 16 free-energy barriers to a first reaction on metals were 26% off, mostly too low, which misses (rev-vdW-DF2 was 26% off, mostly too low, and misses). The 14 free-energy barriers to a layer's decomposition on metals were 51% off, mostly too high, which misses, and is no better than guessing one value for all (rev-vdW-DF2 was 50% off, and misses). The worst was four times too high, in a perfect layer that left its fragments no free site, and 3 more layers gave no value. The 10 chances that a precursor reacts at a collision were 4.2 decades off, too high in 8, which misses, and is no better than guessing one value for all (rev-vdW-DF2 was 4.0 decades off, too high in 8, and misses). About half of those references are our estimates from the dose that saturates a face, whereas the calculation is for its best site. The 12 chances that H₂ or CH₄ reacts at a collision with a metal were 1.6 decades off, too high in 12, which passes (rev-vdW-DF2 was 1.0 decades off, too high in 10, and passes). The 43 full layers' densities were 27% off, which misses. On metals the outcome was right for 42 of 43 molecules that react on heating, and 18 of 27 that leave whole, which misses. Another 5 of its slowest cases hadn't ended. No rate was checked for a precursor of Mo, Ru or Hf, on a native oxide, or for any precursor on a layer.", "Of 30 random early layers that were searched again, twice as hard and from another seed, 28 (nine on conductors) were compared in r²SCAN+rVV10, as the other two had since been given another form. The full layer's count changed in 10 (36%), by one molecule in seven and by two in three, so its density is rough. At the same coverage the mean energy of adding moved by 0.05 eV on average (4% of its mean size), either way. The first molecule's moved by over 0.1 eV in five, and by 0.69 eV (32%) at most.", "Every molecule takes one form, that of the first on the clean face, and counts only if it lies about as close to the face as that. Later reactions, such as further bonds to the face or cross-links, are left out, as are the barriers to adding each molecule. The cell holds a whole number of molecules, so the density comes in steps of 0.65 per nm². A real layer has disorder and gaps that so small a cell can't show.", "Energies are electronic ones, extrapolated to no smearing, with no zero-point, thermal or entropy terms and no spin–orbit coupling. They hold for this slab and coverage, and the slab's size wasn't varied for this case.", "These are calculated steps on ideal slabs, and no forecast of whether or where a film grows, even where the methods agree. A rule that we built on such steps called 22 of 50 published cases of selective deposition rightly (44%), where always saying “no selectivity” gets 25."], "coverages": {"about": "An energy of adding is the equation's, for each molecule that was added since the row before, and is negative where that is favourable. Heights are those of each molecule's top atom above the clean face's four highest heavy atoms. The hidden share and the widest opening (a circle's diameter) are of the molecules' van der Waals spheres, seen from straight above. The spacing is the mean distance to the nearest molecule's foot. Charges are Bader's, for each molecule's largest fragment. All but the energies are r²SCAN+rVV10's.", "in_order": [{"molecules": 0, "per_nm2": 0.0, "dipole_e_Å": 0.1, "work_function_eV": 4.76}, {"molecules": 1, "per_nm2": 0.7, "energy_of_adding_eV": {"r²SCAN+rVV10": -2.53, "rev-vdW-DF2": -2.29, "optB88-vdW": -2.21, "RPBE": -0.23}, "bonds_to_the_face": {"N–Mo": {"for_each_molecule": 2.0, "mean_Å": 2.2}}, "heights_Å": [5.2], "spacing_Å": 13.0, "hidden_share": 0.42, "widest_opening_Å": 6.3, "charge_e": -0.62, "dipole_e_Å": 0.91, "work_function_eV": 3.8}, {"molecules": 2, "per_nm2": 1.3, "is": "the full layer", "bonds_to_the_face": {"N–Mo": {"for_each_molecule": 2.0, "mean_Å": 2.2}}, "heights_Å": [5.6, 5.6], "spacing_Å": 6.9, "hidden_share": 0.83, "widest_opening_Å": 1.4, "charge_e": -0.63, "dipole_e_Å": 1.24, "work_function_eV": 3.41}, {"molecules": 3, "per_nm2": 2.0, "is": "one more than the full layer", "bonds_to_the_face": {"N–Mo": {"for_each_molecule": 2.0, "mean_Å": 2.22}}, "heights_Å": [5.1, 5.6, 5.7], "spacing_Å": 6.5, "hidden_share": 0.99, "widest_opening_Å": 0.7, "charge_e": -0.61, "dipole_e_Å": 1.35, "work_function_eV": 3.26}]}, "full_layer": {"criterion": "By our own criterion the layer is full once further molecules would each gain over 0.8 eV less than the first, on average. That includes 0.1 eV, as its first molecule lies deeper than in the separate calculation on the clean face. The rest is, roughly and within bounds of our own, how much more weakly a molecule could bind and still be taken up and stay at 200 °C.", "molecules": 2, "per_nm2": 1.3, "count_by_each_method_among_the_listed_coverages": {"r²SCAN+rVV10": 2, "rev-vdW-DF2": 2, "optB88-vdW": 2, "RPBE": 2}}, "values": [{"quantity": "the energy of adding the first molecule", "eV": {"r²SCAN+rVV10": -2.53, "rev-vdW-DF2": -2.29, "optB88-vdW": -2.21, "RPBE": -0.23}, "agreement": "The slab's 3 methods with dispersion agree on the sign, and span 0.32 eV, or 13% of r²SCAN+rVV10's value. RPBE, without dispersion, has the same sign as r²SCAN+rVV10."}, {"quantity": "the mean energy of adding a molecule, up to the full layer", "eV": {"r²SCAN+rVV10": -2.45, "rev-vdW-DF2": -2.25, "optB88-vdW": -2.27, "RPBE": -0.09}, "agreement": "The slab's 3 methods with dispersion agree on the sign, and span 0.20 eV, or 8% of r²SCAN+rVV10's value. RPBE, without dispersion, has the same sign as r²SCAN+rVV10."}], "notes": ["On a 3×3 mesh of k-points, r²SCAN+rVV10 moves the first molecule's energy by -0.01 eV (0%).", "On a 3×3 mesh of k-points, r²SCAN+rVV10 moves the full layer's mean energy by -0.04 eV (2%)."], "structure": {"about": "The full layer as r²SCAN+rVV10 relaxed it, in Å, without the hydrogens on carbon. The vacuum lies along +z.", "cell_in_the_plane": [[12.96, 0.0], [-6.1, 11.86]], "molecules": ["C 4.73 9.90 17.21; Si 3.41 9.95 15.89; C 2.45 11.55 16.08; C 2.25 8.49 16.11; N 4.29 9.90 14.36; H 5.28 9.88 14.63; Si 6.66 4.79 14.83; C 6.25 6.60 15.36; C 5.68 3.76 16.09; C 8.48 4.48 15.37", "C 1.30 3.96 17.21; Si -0.03 4.02 15.89; C -0.99 5.61 16.09; C -1.18 2.56 16.11; N 0.86 3.97 14.36; H 1.85 3.94 14.63; Si 3.23 -1.14 14.83; C 5.05 -1.45 15.37; C 2.82 0.66 15.36; C 2.25 -2.18 16.09"], "atoms_of_the_face_that_they_are_bonded_to": "Mo 6.09 6.47 12.70; Mo 4.24 11.31 12.67; Mo 3.77 8.62 12.65; Mo 0.81 5.38 12.67; Mo 5.72 3.77 12.62; Mo -1.14 10.22 12.72; Mo 2.66 0.54 12.70; Mo -3.81 9.71 12.62; Mo 8.39 4.29 12.72; Mo 0.34 2.69 12.65"}, "run_times": ["search for a layer's packing with the learned potential PET-MAD and D3(BJ), 3 runs (116 to 172 atoms): 349 to 683 s each on 32 vCPUs (AMD EPYC).", "r²SCAN+rVV10 relaxation, with the learned potential PET-MAD choosing the steps, 3 runs (88 to 116 atoms): 90 to 504 s each on 16 vCPUs (AMD EPYC).", "r²SCAN+rVV10 single point, with a search for lower electronic states, 7 runs (88 to 172 atoms): 691 to 1,410 s each on 16 vCPUs (AMD EPYC).", "anneals by molecular dynamics, and relaxations with a learned potential, and not DFT, 3 runs (116 to 172 atoms): 127 to 186 s each on one shared H100.", "r²SCAN+rVV10 start of a relaxation, with the learned potential PET-MAD choosing the steps, 15 runs (116 to 172 atoms): 167 to 487 s each on 16 vCPUs (AMD EPYC).", "r²SCAN+rVV10 relaxation of a molecule in the DFT code, with the learned potential PET-MAD choosing the steps (28 atoms): 72 s on 8 vCPUs (AMD EPYC).", "r²SCAN+rVV10 single point of a molecule in the DFT code, with a search for lower electronic states (28 atoms): 61 s on 8 vCPUs (AMD EPYC).", "search for a layer's weakest molecule with the learned potential PET-MAD and D3(BJ) (144 atoms): 36 s on 16 vCPUs (AMD EPYC).", "rev-vdW-DF2 single point, with a search for lower electronic states, 5 runs (88 to 172 atoms): 484 to 718 s each on 16 vCPUs (AMD EPYC).", "optB88-vdW single point, with a search for lower electronic states, 5 runs (88 to 172 atoms): 452 to 749 s each on 16 vCPUs (AMD EPYC).", "RPBE single point, with a search for lower electronic states, 5 runs (88 to 172 atoms): 533 to 728 s each on 16 vCPUs (AMD EPYC).", "rev-vdW-DF2 single point of a molecule in the DFT code, with a search for lower electronic states (28 atoms): 50 s on 8 vCPUs (AMD EPYC).", "optB88-vdW single point of a molecule in the DFT code, with a search for lower electronic states (28 atoms): 58 s on 8 vCPUs (AMD EPYC).", "RPBE single point of a molecule in the DFT code, with a search for lower electronic states (28 atoms): 28 s on 8 vCPUs (AMD EPYC).", "r²SCAN+rVV10 single point, with a search for lower electronic states, 2 runs (116 to 144 atoms): 879 to 891 s each on 32 vCPUs (AMD EPYC)."]}